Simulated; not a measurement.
{"formula": "CeSi", "space_group": "Pnma", "property": "a calculation that gave no result", "of": {"calculation": "magnetocrystalline anisotropy", "settings": {"functional": "r2SCAN", "self-consistent": false}}, "method": {"name": "magnetocrystalline anisotropy, for the crystal as relaxed in r²SCAN", "program": "dft"}, "notes": ["The remaining notes are on the crystal's structure and ground state.", "r²SCAN leaves the 4f electron of trivalent Ce at the Fermi level, which can make an insulator a metal. A partly filled 4f shell has several states in r²SCAN, and a calculation can end in one that is up to 0.1 eV per atom above the lowest.", "r²SCAN can give a metal moments that are too large, or that the real one lacks, and can choose the wrong order."], "caution": "The crystal's structure or ground state is in some doubt; see the notes after the results.", "structure": {"cell": {"a": 8.281, "b": 3.962, "c": 5.962}, "sites": [["Ce", "4c", 0.1795, 0.25, 0.1147], ["Si", "4c", 0.0334, 0.25, 0.6149]], "relaxed_in": "r²SCAN", "starting_structure": "a measured one from the Crystallography Open Database"}, "ground_state": {"method": "r²SCAN", "program": "dft", "energy_above_hull_meV_per_atom": 0, "magnetic_order": "ferromagnetic", "kind_of_order_is_decided_in_this_method": false}, "notes_on_the_results": {"notes": ["The anisotropy is not settled, since the spins' response to spin–orbit coupling could not be solved.", "The remaining notes are on the crystal's structure and ground state.", "The magnetic order is undecided, since the lowest states are too close to rank with confidence."]}, "run_times": {"this_calculation": ["r²SCAN single point with force-theorem magnetic anisotropy, stopped by an error (8 atoms, 256 k-points, spin-polarised): 2.3 min on 16 vCPUs (AMD EPYC)."]}}